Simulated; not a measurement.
{"material": "amorphous SiO₂/largely crystalline HfO₂ with an oxide layer of 75% B and 25% In", "family": "dipole layers between amorphous silica and largely crystalline hafnia", "design": {"dopant": "B", "codopant": "In", "share": 25}, "added_cations_1e14_per_cm2": {"B": 5.44, "In": 1.81}, "method": "Learned potentials made this structure. NEP89 quenched the two films, and PET-MAD relaxed them, and then, with every mass set to 25 u, melted the middle of the stack at 5000 K, held it at 3200 K for 4.5 ps, cooled it to 1400 K in 9 ps and then to 100 K, and relaxed it. r²SCAN at 500 eV (PAW, Γ point, dipole correction) then relaxed it for up to 12 steps, towards 0.12 eV/Å. Atoms tagged 0 stayed where the potentials put them, and those tagged 2 moved as one body. The undoped stacks' and crystalline oxides' values were calculated beforehand in the DFT code, with the same PAW files. A threshold shift is the vacuum step of a blank, which is the same stack with a layer of HfO₂, less this stack's.", "check_against_measurements": "This method missed its check: for six elements, differences between mean shifts were 0.32 V off, where 0.25 was allowed and predicting no change gives 0.44. That supports a large change's direction, and not its size. The other quantities are unchecked. No measured shift was compared for B. No measured shift was compared for In.", "limits": "There is no silicon channel, gate metal or fixed charge, and the layer was put at the interface by hand. The potentials have no explicit long-range electrostatics. PET-MAD's energies favour large dipoles more than r²SCAN's do, so it probably exaggerates differences between layers. The slab's free faces can set its gap. The melt's height is fixed by an assumed volume for each oxide, which the added thickness mostly repeats.", "note": "This is one small glass. Its step scatters from glass to glass by 0.6 to 1.2 V, depending on the layer, so only the mean of many is a prediction. A state's shares are as the DFT code divides it among the atoms, and another division would give other shares.", "zero_of_the_shifts": "The blank only adds HfO₂ to HfO₂, which should shift nothing, yet its vacuum step lies 0.26 ± 0.05 V from that of the stack with no layer, for an unknown cause. So the zero of these shifts is unsure by about that much, and those from the blank were mostly more negative than the measured ones. This layer's mean shift is negative from the blank and positive from the stack with no layer, so the calculation doesn't show which way it moves a threshold.", "threshold_shift_of_all_cells_V": {"mean": -0.153, "standard_error": 0.076, "cells": 126, "mean_from_the_stack_with_no_layer": 0.111}, "r2SCAN": {"vacuum_step_hafnia_less_silica_eV": -0.83, "slab_gap_eV": 3.649, "highest_filled_state_shares": {"O": 0.94, "Si": 0.0, "Hf": 0.05, "B": 0.01, "In": 0.0}, "lowest_empty_state_shares": {"O": 0.54, "Si": 0.03, "Hf": 0.08, "B": 0.02, "In": 0.33}, "threshold_shift_V": -1.031, "largest_force_left_eV_per_angstrom": 0.119, "dopants": {"B": {"effective_coordination_number": 2.92, "oxygen_bond_angstrom": 1.37, "share_of_its_oxygens_on_Si": 0.06, "share_of_its_oxygens_on_Hf": 0.82}, "In": {"effective_coordination_number": 4.5, "oxygen_bond_angstrom": 2.106, "share_of_its_oxygens_on_Si": 0.33, "share_of_its_oxygens_on_Hf": 0.67}}, "Si_O_Si_bridges": 46, "oxygens_on_one_Si": 4, "O_O_bonds": 0}, "structure_from_the_learned_potentials": {"cell_angstrom": [10.5, 10.5, 29.0], "elements": "O O O O Si O Si O O O O O Si O O Si Si Si O Si Si O O O Si O Si O O Si O O O Si O O O O O Si Si O O Si O O O O O Si Si O O O O O O Si Si O Si O O O Si Si O O Si O O Si O Hf Hf O O O O O O O O O O O O Hf O O Hf Hf O O O Hf Hf O O Hf O Hf Hf O Hf Hf Hf Hf O O Hf O Hf O O O O O O O O O O Hf O O O O Hf Hf Hf Hf O O O O Hf O Hf O O Hf O O B B O O B B O O O O O In B B O O O O O In", "tags": "01001111001000010100011011110001001000001110110010001011111100011010110121211222221112211222122211121112112111222212111121112122211212222221211111111111111111111111", "positions_angstrom": [[7.958, 3.794, 7.765], [6.14, 8.516, 10.167], [5.118, 6.359, 5.465], [9.864, 5.05, 6.214], [2.853, 9.845, 9.59], [0.746, 2.872, 9.872], [3.421, 4.356, 11.102], [6.959, 2.216, 11.962], [9.252, 0.925, 7.917], [0.346, 1.408, 5.784], [4.675, 3.498, 11.724], [6.62, 9.999, 7.779], [1.799, 3.466, 8.728], [5.679, 4.941, 7.554], [5.818, 0.955, 5.606], [1.224, 8.32, 11.494], [1.825, 1.175, 6.461], [6.068, 8.563, 11.802], [1.164, 7.209, 6.672], [4.845, 2.131, 6.157], [5.746, 4.946, 5.921], [6.419, 3.625, 9.815], [8.843, 0.518, 12.686], [1.703, 10.051, 6.467], [0.953, 1.392, 10.497], [4.607, 8.161, 12.415], [7.991, 6.206, 11.999], [7.019, 4.89, 11.992], [5.318, 7.782, 7.795], [0.31, 5.913, 7.246], [3.46, 8.271, 6.12], [2.041, 4.209, 11.879], [8.858, 8.914, 8.946], [5.643, 9.071, 8.728], [2.539, 9.094, 10.984], [2.117, 8.838, 8.545], [7.311, 4.863, 5.456], [4.976, 3.59, 5.405], [1.847, 2.175, 7.749], [2.095, 8.552, 6.947], [9.443, 7.481, 9.532], [0.247, 9.196, 12.395], [7.844, 0.526, 10.193], [9.296, 1.217, 6.287], [9.244, 5.956, 13.012], [3.155, 3.914, 9.533], [4.357, 10.012, 9.046], [9.771, 6.56, 8.271], [8.471, 6.606, 10.486], [6.4, 3.652, 8.238], [5.002, 7.804, 6.195], [8.697, 2.614, 5.711], [0.336, 7.633, 10.356], [8.28, 0.032, 5.738], [10.414, 0.232, 10.027], [10.474, 3.974, 14.466], [3.964, 5.901, 11.318], [9.03, 0.013, 9.218], [7.518, 0.721, 11.778], [1.952, 7.156, 12.389], [6.719, 10.214, 6.142], [3.318, 1.574, 5.883], [5.481, 2.404, 7.667], [0.81, 1.313, 12.118], [10.402, 0.195, 12.905], [8.514, 4.124, 6.269], [2.38, 0.852, 9.928], [6.064, 8.851, 5.517], [6.274, 3.568, 11.41], [7.114, 7.507, 12.45], [1.253, 4.799, 7.978], [3.623, 6.88, 12.565], [6.314, 2.513, 21.772], [5.748, 7.678, 17.557], [7.779, 2.51, 23.164], [7.545, 8.787, 17.162], [2.47, 4.522, 19.626], [1.061, 6.013, 21.775], [1.062, 9.518, 21.771], [1.064, 2.516, 21.781], [9.037, 9.526, 21.574], [3.825, 7.767, 23.53], [9.842, 5.621, 17.453], [0.752, 6.349, 14.875], [5.09, 9.696, 17.884], [6.631, 4.258, 23.593], [3.788, 9.527, 21.575], [0.75, 0.751, 18.227], [2.497, 10.104, 18.148], [3.824, 4.265, 23.541], [5.201, 7.761, 22.065], [7.784, 6.01, 23.163], [7.324, 5.431, 18.884], [1.386, 7.766, 23.583], [9.04, 2.514, 21.582], [5.195, 0.763, 22.064], [2.457, 6.952, 15.632], [5.16, 7.79, 19.744], [7.045, 2.323, 18.07], [10.445, 0.766, 22.066], [4.438, 0.845, 19.95], [3.636, 10.032, 16.45], [3.825, 9.41, 19.534], [6.637, 7.761, 23.59], [3.569, 6.16, 19.429], [7.688, 0.45, 17.673], [7.784, 9.515, 23.16], [3.495, 2.64, 19.542], [0.298, 0.154, 14.459], [6.912, 0.489, 15.788], [2.534, 6.013, 23.16], [6.311, 9.512, 21.775], [2.532, 2.514, 23.169], [9.071, 4.265, 23.537], [2.229, 5.885, 17.326], [1.38, 0.763, 23.593], [4.863, 5.913, 17.91], [4.23, 2.885, 17.718], [7.086, 6.734, 16.286], [5.008, 4.108, 19.915], [9.071, 0.762, 23.539], [10.274, 4.546, 19.812], [9.474, 8.024, 19.871], [9.054, 6.028, 19.35], [6.628, 0.763, 23.589], [2.557, 7.806, 19.529], [3.822, 0.766, 23.537], [1.383, 4.267, 23.595], [10.449, 7.766, 22.062], [6.055, 4.037, 18.149], [9.301, 5.704, 15.413], [10.448, 4.263, 22.069], [7.987, 9.966, 19.452], [9.038, 6.016, 21.578], [9.076, 7.767, 23.531], [3.791, 6.011, 21.578], [2.532, 9.518, 23.159], [3.788, 2.518, 21.583], [5.196, 4.26, 22.069], [1.941, 0.744, 16.03], [6.312, 6.009, 21.778], [1.021, 4.416, 18.17], [0.091, 0.461, 19.973], [2.012, 9.054, 15.326], [8.832, 9.244, 20.155], [1.348, 10.311, 15.232], [9.071, 7.712, 15.541], [2.303, 3.667, 14.701], [6.023, 1.296, 15.256], [6.713, 3.69, 15.247], [7.896, 4.276, 15.161], [4.19, 8.057, 16.259], [3.576, 6.319, 14.081], [0.823, 3.3, 16.55], [9.551, 0.672, 17.268], [3.917, 3.063, 15.689], [7.953, 7.822, 16.268], [1.037, 3.581, 15.243], [1.628, 2.422, 18.758], [5.692, 4.204, 16.038], [4.629, 1.036, 15.396], [6.423, 10.096, 12.225], [6.304, 2.5, 14.617], [0.783, 5.245, 13.012]]}, "structure_after_r2SCAN": {"cell_angstrom": [10.5, 10.5, 29.0], "elements": "O O O O Si O Si O O O O O Si O O Si Si Si O Si Si O O O Si O Si O O Si O O O Si O O O O O Si Si O O Si O O O O O Si Si O O O O O O Si Si O Si O O O Si Si O O Si O O Si O Hf Hf O O O O O O O O O O O O Hf O O Hf Hf O O O Hf Hf O O Hf O Hf Hf O Hf Hf Hf Hf O O Hf O Hf O O O O O O O O O O Hf O O O O Hf Hf Hf Hf O O O O Hf O Hf O O Hf O O B B O O B B O O O O O In B B O O O O O In", "tags": "01001111001000010100011011110001001000001110110010001011111100011010110121211222221112211222122211121112112111222212111121112122211212222221211111111111111111111111", "positions_angstrom": [[7.958, 3.794, 7.765], [6.156, 8.523, 10.157], [5.118, 6.359, 5.465], [9.864, 5.05, 6.214], [2.848, 9.857, 9.587], [0.731, 2.877, 9.854], [3.398, 4.396, 11.133], [6.907, 2.218, 11.934], [9.252, 0.925, 7.917], [0.346, 1.408, 5.784], [4.672, 3.562, 11.748], [6.62, 9.999, 7.779], [1.799, 3.466, 8.728], [5.679, 4.941, 7.554], [5.818, 0.955, 5.606], [1.198, 8.358, 11.509], [1.825, 1.175, 6.461], [6.068, 8.583, 11.789], [1.164, 7.209, 6.672], [4.845, 2.131, 6.157], [5.746, 4.946, 5.921], [6.399, 3.656, 9.815], [8.829, 0.563, 12.638], [1.703, 10.051, 6.467], [0.952, 1.4, 10.48], [4.588, 8.229, 12.368], [8.01, 6.237, 12.005], [7.07, 4.893, 12.0], [5.318, 7.782, 7.795], [0.31, 5.913, 7.246], [3.46, 8.271, 6.12], [2.026, 4.266, 11.931], [8.858, 8.914, 8.946], [5.643, 9.071, 8.728], [2.506, 9.135, 10.984], [2.117, 8.838, 8.545], [7.311, 4.863, 5.456], [4.976, 3.59, 5.405], [1.847, 2.175, 7.749], [2.095, 8.552, 6.947], [9.437, 7.481, 9.535], [0.253, 9.244, 12.434], [7.839, 0.542, 10.167], [9.296, 1.217, 6.287], [9.279, 6.098, 13.012], [3.13, 3.926, 9.567], [4.357, 10.012, 9.046], [9.771, 6.56, 8.271], [8.451, 6.617, 10.475], [6.4, 3.652, 8.238], [5.002, 7.804, 6.195], [8.697, 2.614, 5.711], [0.314, 7.67, 10.37], [8.28, 0.032, 5.738], [10.423, 0.23, 10.013], [10.352, 4.262, 14.718], [3.951, 5.942, 11.327], [9.032, 0.011, 9.218], [7.499, 0.743, 11.748], [1.953, 7.199, 12.382], [6.719, 10.214, 6.142], [3.318, 1.574, 5.883], [5.481, 2.404, 7.667], [0.814, 1.338, 12.095], [10.38, 0.253, 12.898], [8.514, 4.124, 6.269], [2.382, 0.872, 9.902], [6.064, 8.851, 5.517], [6.269, 3.604, 11.416], [7.087, 7.513, 12.443], [1.253, 4.799, 7.978], [3.616, 6.946, 12.556], [6.388, 3.051, 21.707], [5.809, 8.159, 17.47], [7.853, 3.048, 23.1], [7.644, 9.241, 17.161], [2.539, 5.053, 19.628], [1.135, 6.551, 21.71], [1.136, 10.055, 21.707], [1.138, 3.054, 21.717], [9.111, 10.064, 21.51], [3.9, 8.305, 23.466], [9.919, 6.063, 17.416], [0.794, 6.657, 14.86], [5.124, 10.158, 17.78], [6.706, 4.796, 23.529], [3.863, 10.065, 21.511], [0.8, 1.342, 18.114], [2.576, 10.699, 18.065], [3.898, 4.803, 23.477], [5.276, 8.299, 22.001], [7.858, 6.548, 23.099], [7.398, 5.941, 18.797], [1.461, 8.304, 23.519], [9.114, 3.052, 21.518], [5.27, 1.301, 21.999], [2.504, 7.298, 15.603], [5.222, 8.309, 19.681], [7.072, 2.823, 17.913], [10.52, 1.304, 22.002], [4.562, 1.361, 19.885], [3.667, 10.45, 16.349], [3.892, 9.945, 19.453], [6.711, 8.299, 23.525], [3.652, 6.67, 19.372], [7.737, 0.926, 17.6], [7.858, 10.052, 23.096], [3.593, 3.145, 19.507], [0.223, 0.322, 14.455], [6.894, 0.826, 15.728], [2.608, 6.551, 23.096], [6.385, 10.05, 21.711], [2.606, 3.052, 23.104], [9.145, 4.803, 23.473], [2.284, 6.264, 17.283], [1.454, 1.301, 23.528], [4.929, 6.408, 17.83], [4.245, 3.427, 17.666], [7.17, 7.226, 16.195], [5.105, 4.631, 19.832], [9.145, 1.3, 23.474], [10.325, 5.072, 19.789], [9.515, 8.56, 19.794], [9.111, 6.561, 19.284], [6.702, 1.301, 23.525], [2.645, 8.326, 19.388], [3.896, 1.304, 23.473], [1.457, 4.805, 23.531], [10.523, 8.304, 21.997], [6.108, 4.548, 18.037], [9.29, 6.167, 15.416], [10.522, 4.8, 22.005], [8.036, 10.519, 19.408], [9.112, 6.554, 21.513], [9.15, 8.305, 23.466], [3.865, 6.549, 21.513], [2.607, 10.056, 23.094], [3.863, 3.056, 21.519], [5.27, 4.797, 22.004], [1.965, 1.109, 15.841], [6.387, 6.547, 21.714], [1.083, 4.846, 18.222], [0.148, 0.972, 19.855], [2.011, 9.364, 15.342], [8.902, 9.794, 20.088], [1.334, 10.595, 15.184], [9.166, 8.204, 15.496], [2.137, 3.96, 14.818], [6.072, 1.714, 15.208], [6.718, 4.111, 15.196], [7.863, 4.771, 15.207], [4.247, 8.481, 16.148], [3.592, 6.464, 14.1], [0.784, 3.455, 16.755], [9.583, 1.106, 17.178], [3.889, 3.483, 15.649], [8.045, 8.318, 16.222], [0.908, 3.808, 15.445], [1.711, 2.917, 18.908], [5.633, 4.621, 15.903], [4.658, 1.508, 15.333], [6.425, 10.11, 12.206], [6.462, 2.887, 14.583], [0.845, 5.303, 13.183]]}, "run_times": ["melt and quench of 2 cells with the learned potential PET-MAD, 64 runs (164 atoms): 2,029 to 5,369 s each on 4 vCPUs (AMD EPYC, Intel Xeon).", "r²SCAN relaxation, 127 runs (164 atoms): 110 to 740 s each on 16 vCPUs (AMD EPYC, Intel Xeon).", "HSE06 single point, 4 runs (164 atoms): 589 to 679 s each on 16 vCPUs (AMD EPYC)."]}